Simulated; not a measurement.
{"formula": "LaNiSb", "space_group": "F-43m", "property": "lattice thermal conductivity", "of": {"temperature_K": 600}, "method": {"name": "the phonons' Boltzmann equation with three-phonon, four-phonon and isotope scattering, and wave-like tunnelling between branches, on forces from r²SCAN", "program": "The DFT code, phono3py 4.13 and FourPhonon 1.3, with our own scripts for the force constants", "known_error": "In our tests near 300 K, some in PBEsol, crystals that were too anharmonic for this method or had imaginary modes came out at 0.3 to 4 times the measured value."}, "notes": ["The crystal is taken as perfectly ordered, and any mixing of its elements on one kind of site, as in a solid solution, would usually lower the conductivity, and greatly if their masses differ widely.", "Wavevectors q are in the reciprocal axes of the conventional cell.", "The values leave out spin–orbit coupling."], "caution": "Some of these results are doubtful; see the notes after them.", "values": {"conductivity_W_per_m_K": null}, "structure": {"cell": {"a": 6.603}, "sites": [["La", "4a", 0, 0, 0], ["Ni", "4c", 0.25, 0.25, 0.25], ["Sb", "4b", 0.5, 0.5, 0.5]], "relaxed_in": "r²SCAN", "starting_structure": "a calculated one from the Open Quantum Materials Database"}, "ground_state": {"method": "r²SCAN", "program": "dft", "energy_above_hull_meV_per_atom": 88, "magnetic_order": "none"}, "notes_on_the_results": {"notes": ["The conductivity isn't settled, since at 600 K the calculated widths of its phonons are on average 16.1% of their frequencies, counting none as over 100%, and we trust this perturbation theory only up to 8%. Without four-phonon scattering, whose calculated rates are unsure once they are so high, the mean width would be 9.3%. The fitted force constants give no imaginary phonon.", "The solution itself came to 0.76 W/(m K), as a mean over directions. That and the figures below may be far off, and count as no values. In our tests, crystals that were too anharmonic mostly came out at 0.4 to 0.9 times their measured conductivities, but CuI at 4 times. The force constants were fitted to the forces in 78 randomly displaced supercells, with Born charges found by perturbation theory with r²SCAN.", "The heat capacity is 1.71 MJ/(m³ K). In displacements as large as classical thermal motion's, the cubic forces are 22% of the harmonic ones. The strongest bonds set that figure, which says little of a loosely held atom. Over all the modes, most of which carry little heat, the phonons' widths are on average 16.1% of their frequencies, and would be 9.3% without four-phonon scattering. Four-phonon collisions make 34% of the scattering of those that carry the heat.", "Half of the heat is carried by phonons below 70 cm⁻¹, and nine tenths below 148, in a spectrum that reaches 171. Half is carried by free paths of over 1.5 nm, in modes that hold 5.2% of the heat capacity. Half is carried by phonons that are faster than 2.1 km/s, and half by those that live longer than 0.81 ps. These medians follow whichever modes still carry the heat, so more scattering can raise them.", "By frequency, in steps of 20 cm⁻¹ from zero, the shares of the heat are 6, 21, 15, 16, 8, 4, 13 and 16%, with 1% above 160. By branch, counted from the lowest at each wavevector, the first 6 carry 14, 25, 27, 1, 2 and 6%, and the other 3 together 25%.", "These are the 8 modes with the largest shares of the heat on this mesh of 4,913 wavevectors, each with its number of equivalent wavevectors, its frequency, speed and lifetime, and their joint share: branch 3 at q = (2/17, 0, 0), ×6, 30 cm⁻¹, 4.9 km/s, 8.8 ps, 4.5%; branch 2 at q = (2/17, 2/17, 0), ×12, 27 cm⁻¹, 3.1 km/s, 8.6 ps, 3.0%; branch 3 at q = (3/17, 1/17, 1/17), ×24, 45 cm⁻¹, 4.5 km/s, 1.7 ps, 2.3%; branch 3 at q = (1/17, 1/17, 1/17), ×8, 20 cm⁻¹, 3.9 km/s, 4.4 ps, 2.1%; branch 2 at q = (3/17, 3/17, 1/17), ×24, 40 cm⁻¹, 2.9 km/s, 4.0 ps, 2.1%; branch 1 at q = (1/17, 1/17, 1/17), ×8, 14 cm⁻¹, 2.8 km/s, 8.6 ps, 2.1%; branch 2 at q = (1/17, 1/17, 1/17), ×8, 14 cm⁻¹, 2.8 km/s, 8.6 ps, 2.1%; branch 3 at q = (4/17, 2/17, 0), ×24, 58 cm⁻¹, 4.2 km/s, 1.2 ps, 1.3%. The modes nearest Γ also stand for the longer waves that the mesh misses, so their shares, and those of the lowest frequencies, depend on the mesh. The four-phonon rates are sampled at random, so the lifetime and share of a mode that is scattered mostly that way can be far off.", "It would be 47% higher without four-phonon scattering, the same with one isotope of each element, and 2% lower by relaxation times, which treat every collision as resisting the flow. Tunnelling between modes gives 28% of it, or 0.22 W/(m K), which is left out of the shares of the heat above. Our own correction for the longest sound waves, which phono3py's mesh samples poorly, gives 4% of the conductivity. In grains of 100 nm, whose walls scatter every phonon, it is 0.73 W/(m K), or 96% as much. That includes 0.22 W/(m K) of tunnelling, which was calculated again with the walls' scattering added to the modes' widths. Of the heat in those grains, tunnelling aside, half is carried below 72 cm⁻¹ and nine tenths below 148, and the lowest three branches carry 65%. Tunnelling isn't calculated again for the mean values without four-phonon scattering and with one isotope of each element, but is held at 0.22 W/(m K).", "By the fitted force constants, the lowest optical mode at Γ is 108 cm⁻¹, with 78% of its kinetic energy on Ni and 19% on Sb; and the lowest mode of the waves that double the cell, at X, is 55 cm⁻¹, moving the atoms mostly across the wavevector, with 36% of its kinetic energy on Ni, 33% on La and 31% on Sb. A mode can be low because its atoms are heavy, so these shares needn't show which atom is held most loosely.", "At 600 K its phonons are strongly damped. Heat then also shifts their frequencies, which is left out, and can change the value by a third or more.", "A separate calculation of its harmonic spectrum, by frozen waves, found no imaginary mode at its own wavevectors.", "The remaining notes are on the crystal's structure and ground state.", "Another structure of this formula, one from the Materials Project in space group P6_3/mmc, lies 33 meV per atom below the crystal.", "Without spin–orbit coupling, a narrow gap in r²SCAN of a compound of Sb, Te, Hg or Tl can be too wide as well as too narrow."]}, "run_times": {"this_property": ["Drawing of randomly displaced supercells: 1 s on 4 vCPUs (AMD EPYC).", "r²SCAN single point, 76 runs: from 21 s (18 atoms, 12 k-points) to 75 s (27 atoms, 16 k-points) on 4 vCPUs (Intel Xeon), summing to 54 min.", "r²SCAN single point, 6 runs (30 atoms): from 9 s (16 k-points) to 41 s (30 k-points) on 16 vCPUs, summing to 2.7 min.", "r²SCAN DFPT permittivity and Born charges with their ground state (3 atoms, 7×7×7 k-mesh, further k-points of its own for the field's response): 29 s on 4 vCPUs (Intel Xeon).", "phono3py and FourPhonon, phonon Boltzmann transport with three-phonon scattering and randomly sampled four-phonon processes, after a fit of force constants to given forces (3 atoms, 4,913 three-phonon q-points): 94 s on 16 vCPUs (AMD EPYC).", "Together these used 4.8 vCPU-hours."]}}